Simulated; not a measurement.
{"material": "Pd(001) on LiF(110) (rock salt structure)", "family": "metal films on oxides and halides", "design": {"metal": "Pd(001)", "substrate": "LiF(110)"}, "interface": "Pd(001) on LiF(110) (rock salt structure)", "metal_structure": "fcc", "model": "A clean film on a clean face, at 0 K. It is strained to a common cell with at least six of its atoms to a layer, and never to a smaller one or a multiple of that, even where the two lattices match, so it usually meets the face at many different sites. The work of adhesion is the work to part them, or twice the metal's surface energy if that is less. The contact angle follows from it by the Young–Dupré equation.", "method": "r²SCAN+rVV10 with PAW at 450 eV, in the DFT code. The learned potential PET-MAD searched for the face's reconstruction and the film's placing, and DFT relaxed the lowest that it found, with the ceramic's lower half held and the film's outer layers rigid. There is no dipole correction. Each material's crystal and surface energy, and an insulator's band edges, were calculated once beforehand, and aren't among this design's timed runs.", "check_against_measurements": {"summary": "The work of adhesion was compared with published wetting, mostly read at second hand (Harding 1970, Ogino 1973, Li 1992, Gladkikh 2015, and others). Nearly all is of liquid drops, whose works were divided by 0.78, the median ratio of the liquids' measured tensions to the calculated surface energies. On 46 pairs, changes were 0.73 J/m² off, against 0.84 for predicting none, but changes of substrate alone were no better than predicting none, and Fe, Co and Ni on silica came out about 1 J/m² too low. So the least change is supported only for a change of metal. A single contact angle, fitted to all pairs, does better, at 0.60. Pairs that reacted in the laboratory were left out, though some are allowed here, such as Ti on MgO. The angle was not scored, and the height and the barrier are unchecked. Three pairs that were found later, on Y₂O₃ and BaTiO₃, were missed by 0.4 to 0.6 J/m², and leave those figures nearly as they are. Only 16 of the listed crystals were compared, so the rest are unchecked, as are films of Sb, Bi and compounds.", "properties": {"work of adhesion": {"bar": "missed, with an error in a change of 0.73 J/m² where at most 0.45 was allowed, and 73% of signs right where 80% were needed", "least_change_taken_as_resolved": "0.8 J/m²"}}, "failed": {"a work of adhesion's change between two substrates": "an error in a change of 0.68 J/m², against a bar of 0.45 and 0.60 for predicting no change"}}, "work_of_adhesion_J_per_m2": 0.66, "work_to_part_J_per_m2": 0.66, "work_to_part_before_sides_relax_J_per_m2": 0.69, "work_to_part_by_PET_MAD_J_per_m2": 0.41, "given_back_as_sides_relax_J_per_m2": {"film": 0.02, "ceramic": 0.01}, "contact_angle_degrees": 133, "metal_surface_energy_J_per_m2": 2.1, "ceramic_surface_energy_mean_of_both_faces_J_per_m2": 1.05, "first_layer_above_highest_ceramic_atom_angstrom": 2.4, "first_layer_to_nearest_ceramic_atom": {"Pd–F": {"least_angstrom": 2.36, "mean_angstrom": 2.77, "film_atoms": 9, "film_atoms_near_the_least": 5, "near_means_within_angstrom": 0.35}, "Pd–Li": {"least_angstrom": 2.63, "mean_angstrom": 2.86, "film_atoms": 9, "film_atoms_near_the_least": 6, "near_means_within_angstrom": 0.35}}, "in_the_top_angstrom_of_a_cell_of_the_bare_face": "1 F and 1 Li", "area_angstrom2": 67.0, "film_principal_strains": [0.021, -0.0374], "angle_as_laid_between_film_shortest_in_plane_bond_and_face_shortest_repeat_degrees": 19.5, "k_mesh": [3, 3, 1], "electron_barrier_with_HSE06_edges_eV": 6.49, "ceramic_HSE06_gap_on_its_mesh_eV": 11.8, "barrier_range_over_the_middle_atoms_eV": 0.21, "barrier_definition": "The bulk's HSE06 conduction edge, lined up on the electrostatic potential at the slab's middle atoms, less the slab's r²SCAN+rVV10 Fermi level. The range is the span of those atoms' line-ups. That span is between single sites of a thin, relaxed slab, and isn't the mean's error. In 173 test designs the innermost atoms alone moved the mean by at most about 0.25 eV.", "bulk_HSE06_and_r2SCAN_edges_seconds_on_16_CPUs": 9, "structure_relaxed_by_PET_MAD": {"cell_angstrom": [[-8.428, 0.0, 0.0], [-2.81, -7.946, 0.0], [0.0, 0.0, 26.355]], "elements": ["F", "F", "F", "F", "F", "F", "Li", "Li", "Li", "Li", "Li", "Li", "F", "F", "F", "F", "F", "F", "Li", "Li", "Li", "Li", "Li", "Li", "F", "F", "F", "F", "F", "F", "Li", "Li", "Li", "Li", "Li", "Li", "F", "F", "F", "F", "F", "F", "Li", "Li", "Li", "Li", "Li", "Li", "F", "F", "F", "F", "F", "F", "Li", "Li", "Li", "Li", "Li", "Li", "F", "F", "F", "F", "F", "F", "Li", "Li", "Li", "Li", "Li", "Li", "Pd", "Pd", "Pd", "Pd", "Pd", "Pd", "Pd", "Pd", "Pd", "Pd", "Pd", "Pd", "Pd", "Pd", "Pd", "Pd", "Pd", "Pd", "Pd", "Pd", "Pd", "Pd", "Pd", "Pd", "Pd", "Pd", "Pd", "Pd", "Pd", "Pd", "Pd", "Pd", "Pd", "Pd", "Pd", "Pd"], "positions_angstrom": [[-8.432, -1.986, 5.5], [-5.622, -1.986, 5.5], [-8.432, -5.959, 5.5], [-2.813, -1.986, 5.5], [-5.622, -5.959, 5.5], [-2.813, -5.959, 5.5], [-8.429, -3.98, 5.62], [-5.62, -3.98, 5.62], [-5.62, -0.006, 5.62], [-2.81, -3.98, 5.62], [-2.81, -0.006, 5.62], [-8.429, -0.006, 5.62], [-7.026, -3.972, 6.854], [-4.217, -3.972, 6.854], [-7.026, -7.945, 6.854], [-1.407, -3.972, 6.854], [-4.217, -7.945, 6.854], [-9.836, -7.945, 6.854], [-7.028, -1.989, 6.802], [-4.218, -1.989, 6.802], [-7.028, -5.962, 6.802], [-1.409, -1.989, 6.802], [-4.218, -5.962, 6.802], [-9.837, -5.962, 6.802], [-8.428, -1.987, 8.314], [-5.619, -1.987, 8.314], [-8.428, -5.96, 8.314], [-2.81, -1.987, 8.314], [-5.619, -5.96, 8.314], [-2.81, -5.96, 8.314], [-8.428, -3.973, 8.314], [-5.619, -3.973, 8.314], [-5.619, 0.0, 8.314], [-2.81, -3.973, 8.314], [-2.81, 0.0, 8.314], [0.0, 0.0, 8.314], [-7.027, -3.975, 9.724], [-4.216, -3.974, 9.722], [-4.211, 0.003, 9.716], [-1.407, -3.974, 9.724], [-1.404, 0.003, 9.719], [-7.023, 0.004, 9.718], [-7.027, -1.987, 9.656], [-4.212, -1.987, 9.658], [-7.02, -5.961, 9.669], [-1.407, -1.987, 9.66], [-4.214, -5.959, 9.669], [-9.829, -5.959, 9.667], [-8.448, -1.985, 11.146], [-5.636, -1.984, 11.137], [-8.414, -5.957, 11.17], [-2.818, -1.99, 11.152], [-5.611, -5.952, 11.176], [-2.8, -5.959, 11.169], [-8.437, -3.98, 11.202], [-5.64, -3.971, 11.18], [-5.598, 0.001, 11.171], [-2.81, -3.983, 11.186], [-2.798, 0.003, 11.204], [0.001, 0.007, 11.173], [-7.04, -3.928, 12.546], [-4.243, -3.954, 12.53], [-7.01, -7.966, 12.514], [-1.44, -3.997, 12.552], [-4.172, -7.934, 12.533], [-9.803, -7.96, 12.528], [-7.054, -1.956, 12.368], [-4.24, -1.972, 12.372], [-7.002, -5.98, 12.427], [-1.424, -1.982, 12.383], [-4.197, -5.965, 12.426], [-9.806, -5.996, 12.419], [-14.821, -9.141, 14.978], [-12.359, -10.084, 15.039], [-9.901, -11.036, 14.905], [-15.791, -11.791, 14.861], [-13.304, -12.706, 14.905], [-10.836, -13.649, 15.019], [-16.748, -14.449, 14.999], [-11.46, -7.456, 14.888], [-8.928, -8.337, 14.878], [-7.246, -7.442, 16.946], [-13.13, -8.288, 16.952], [-10.631, -9.21, 16.911], [-8.164, -10.088, 16.89], [-14.107, -10.953, 16.932], [-11.6, -11.863, 16.953], [-9.075, -12.716, 16.936], [-15.008, -13.581, 16.898], [-12.565, -14.52, 16.905], [-14.872, -9.197, 18.909], [-12.374, -10.08, 18.909], [-9.877, -10.963, 18.909], [-15.808, -11.846, 18.909], [-13.311, -12.729, 18.909], [-10.814, -13.612, 18.909], [-16.745, -14.494, 18.909], [-11.438, -7.431, 18.909], [-8.941, -8.314, 18.909], [-7.224, -7.431, 20.855], [-13.155, -8.314, 20.855], [-10.658, -9.197, 20.855], [-8.16, -10.08, 20.855], [-14.091, -10.963, 20.855], [-11.594, -11.846, 20.855], [-9.097, -12.729, 20.855], [-15.028, -13.612, 20.855], [-12.53, -14.494, 20.855]]}, "structure_relaxed_by_DFT": {"cell_angstrom": [[-8.428, 0.0, 0.0], [-2.81, -7.946, 0.0], [0.0, 0.0, 26.355]], "elements": ["F", "F", "F", "F", "F", "F", "Li", "Li", "Li", "Li", "Li", "Li", "F", "F", "F", "F", "F", "F", "Li", "Li", "Li", "Li", "Li", "Li", "F", "F", "F", "F", "F", "F", "Li", "Li", "Li", "Li", "Li", "Li", "F", "F", "F", "F", "F", "F", "Li", "Li", "Li", "Li", "Li", "Li", "F", "F", "F", "F", "F", "F", "Li", "Li", "Li", "Li", "Li", "Li", "F", "F", "F", "F", "F", "F", "Li", "Li", "Li", "Li", "Li", "Li", "Pd", "Pd", "Pd", "Pd", "Pd", "Pd", "Pd", "Pd", "Pd", "Pd", "Pd", "Pd", "Pd", "Pd", "Pd", "Pd", "Pd", "Pd", "Pd", "Pd", "Pd", "Pd", "Pd", "Pd", "Pd", "Pd", "Pd", "Pd", "Pd", "Pd", "Pd", "Pd", "Pd", "Pd", "Pd", "Pd"], "positions_angstrom": [[-8.432, -1.986, 5.5], [-5.622, -1.986, 5.5], [-8.432, -5.959, 5.5], [-2.813, -1.986, 5.5], [-5.622, -5.959, 5.5], [-2.813, -5.959, 5.5], [-8.429, -3.98, 5.62], [-5.62, -3.98, 5.62], [-5.62, -0.006, 5.62], [-2.81, -3.98, 5.62], [-2.81, -0.006, 5.62], [-8.429, -0.006, 5.62], [-7.026, -3.972, 6.854], [-4.217, -3.972, 6.854], [-7.026, -7.945, 6.854], [-1.407, -3.972, 6.854], [-4.217, -7.945, 6.854], [-9.836, -7.945, 6.854], [-7.028, -1.989, 6.802], [-4.218, -1.989, 6.802], [-7.028, -5.962, 6.802], [-1.409, -1.989, 6.802], [-4.218, -5.962, 6.802], [-9.837, -5.962, 6.802], [-8.428, -1.987, 8.314], [-5.619, -1.987, 8.314], [-8.428, -5.96, 8.314], [-2.81, -1.987, 8.314], [-5.619, -5.96, 8.314], [-2.81, -5.96, 8.314], [-8.428, -3.973, 8.314], [-5.619, -3.973, 8.314], [-5.619, 0.0, 8.314], [-2.81, -3.973, 8.314], [-2.81, 0.0, 8.314], [0.0, 0.0, 8.314], [-7.024, -3.975, 9.697], [-4.213, -3.976, 9.698], [-4.21, 0.002, 9.687], [-1.403, -3.976, 9.698], [-1.403, 0.002, 9.691], [-7.021, 0.002, 9.695], [-7.024, -1.991, 9.664], [-4.212, -1.988, 9.664], [-7.022, -5.957, 9.674], [-1.404, -1.99, 9.668], [-4.213, -5.958, 9.674], [-9.83, -5.956, 9.673], [-8.438, -1.986, 11.122], [-5.622, -1.988, 11.112], [-8.41, -5.96, 11.145], [-2.807, -1.994, 11.122], [-5.612, -5.954, 11.144], [-2.796, -5.961, 11.138], [-8.438, -3.976, 11.195], [-5.64, -3.973, 11.16], [-5.59, 0.0, 11.147], [-2.804, -3.982, 11.164], [-2.792, 0.004, 11.167], [0.01, 0.006, 11.147], [-7.03, -3.926, 12.485], [-4.235, -3.967, 12.469], [-7.001, -7.979, 12.448], [-1.436, -3.996, 12.489], [-4.17, -7.932, 12.459], [-9.797, -7.96, 12.465], [-7.034, -1.955, 12.367], [-4.225, -1.983, 12.37], [-7.001, -5.985, 12.426], [-1.418, -1.965, 12.385], [-4.196, -5.965, 12.42], [-9.807, -5.993, 12.418], [-14.849, -9.17, 14.918], [-12.382, -10.093, 14.994], [-9.899, -10.973, 14.867], [-15.81, -11.824, 14.799], [-13.314, -12.745, 14.852], [-10.826, -13.62, 14.965], [-16.763, -14.467, 14.94], [-11.475, -7.452, 14.835], [-8.935, -8.309, 14.818], [-7.251, -7.443, 16.864], [-13.148, -8.295, 16.87], [-10.641, -9.194, 16.839], [-8.171, -10.082, 16.822], [-14.122, -10.974, 16.851], [-11.605, -11.858, 16.873], [-9.079, -12.703, 16.854], [-15.02, -13.592, 16.828], [-12.566, -14.516, 16.832], [-14.878, -9.196, 18.803], [-12.381, -10.079, 18.803], [-9.883, -10.962, 18.803], [-15.815, -11.845, 18.803], [-13.317, -12.728, 18.803], [-10.82, -13.611, 18.803], [-16.751, -14.494, 18.803], [-11.444, -7.43, 18.803], [-8.947, -8.313, 18.803], [-7.23, -7.43, 20.749], [-13.161, -8.313, 20.749], [-10.664, -9.196, 20.749], [-8.166, -10.079, 20.749], [-14.098, -10.962, 20.749], [-11.6, -11.845, 20.749], [-9.103, -12.728, 20.749], [-15.034, -13.611, 20.749], [-12.537, -14.494, 20.749]]}, "run_times": ["search of a film's placings with PET-MAD (108 atoms): 70 s on 16 vCPUs (AMD EPYC).", "r²SCAN+rVV10 relaxation of a slab, 5 runs (36 to 108 atoms): 37 to 349 s each on 16 vCPUs (AMD EPYC, Intel Xeon).", "r²SCAN+rVV10 levels of a slab (108 atoms): 56 s on 16 vCPUs (AMD EPYC)."]}